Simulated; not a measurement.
{"material": "amorphous P₀.₈Be₀.₂O₁.₃₄N₀.₅₇ on GaN", "family": "amorphous insulators on GaN and silicon carbide", "design": {"channel": "GaN", "host": "P", "guest": "Be", "share": 0.2, "nitrogen": 0.3}, "what": "one periodic stack of amorphous P₀.₈Be₀.₂O₁.₃₄N₀.₅₇ and GaN(0001), with two interfaces", "formula": "Be9Ga120H18N148O66P36", "method": "Quenched from the melt with the learned potential PET-MAD, and partly relaxed in r²SCAN with the channel's inner planes held. The barriers use this stack's line-up, HSE06 edges for the channel, and dielectric-dependent PBE0 edges for the vibrating glass. The channel is two mirrored halves, whose backs are capped with hydrogen and face each other across a gap.", "check_against_measurements": {"summary": "Barriers for holes were compared with 18 photoemission values from three groups, mostly of simple oxides on GaN. A change of insulator within one group's values was 0.63 eV off, against 1.03 eV for predicting no change, but among the metal oxides alone it was hardly better than predicting no change. Barriers for electrons failed the same check (1.6 eV off, no better than no change), and oxynitrides, the interface's own dipole and the other properties are unchecked.", "properties": {"barrier for holes": {"bar": "missed, with an error in a change of 0.63 eV, where 0.5 was allowed and predicting no change gives 1.03", "least_change_taken_as_resolved": "0.65 eV"}}, "failed": {"barrier for electrons": "an error in a change of 1.63 eV, against a bar of 0.50 and 1.60 for predicting no change"}}, "known_limit": "Against 12 measured cases on GaN and SiC, ten of this method's conduction edges were within about 0.8 eV, as often high as low. MgO's was about 3 eV too low, and that of an oxide of Al and Ti 1.5 eV too high. So a change in the barrier for electrons between insulators was no better than predicting none.", "caveats": ["By our own rule, a cell is partly crystallised if its cations' strongest Bragg peak is over half a perfect crystal's. Glassy ones have 0.15 to 0.4 of it, and some lie between.", "The hybrid's gaps of these glasses can miss those of real films by about 2 eV either way. Silica's is 9.9 eV against a measured 8.9 (Afanas'ev and Stesmans, 2000), and MgO's barriers on GaN are 2.3 eV for holes and 0.1 for electrons, against a measured 1.2 and 2.8 (Supardan and colleagues, 2019)."], "quench_ps": 13.8, "partly_crystallised": false, "strongest_bragg_peak_of_the_cations": 0.195, "barriers_ev": {"electrons": 4.557, "holes": 0.166}, "r2scan_gap_at_one_k_point_ev": 0.301, "largest_force_left_ev_angstrom": 0.864, "structure_from_learned_potential": {"lattice_angstrom": [[9.567, 5.524, 0.0], [-9.567, 5.524, 0.0], [0.0, 0.0, 50.193]], "sites_fractional": [["Ga", 0.005, 0.4993, 0.5613], ["Ga", 0.1655, 0.836, 0.5584], ["Ga", 0.0021, 0.0034, 0.5567], ["Ga", 0.1747, 0.3361, 0.5557], ["Ga", 0.3335, 0.6618, 0.5576], ["Ga", 0.3422, 0.1681, 0.5579], ["Ga", 0.5005, 0.5002, 0.5584], ["Ga", 0.6725, 0.8429, 0.561], ["Ga", 0.5041, 0.0017, 0.5595], ["Ga", 0.6657, 0.3343, 0.559], ["Ga", 0.8371, 0.6755, 0.5597], ["Ga", 0.8414, 0.1717, 0.5574], ["N", 0.1657, 0.6667, 0.5475], ["N", 0.3362, 0.9969, 0.5461], ["N", 0.1734, 0.1652, 0.5455], ["N", 0.3372, 0.503, 0.5436], ["N", 0.5012, 0.8331, 0.5478], ["N", 0.5045, 0.3342, 0.5446], ["N", 0.6695, 0.6737, 0.5478], ["N", 0.8347, 0.0029, 0.5449], ["N", 0.672, 0.169, 0.5466], ["N", 0.838, 0.5036, 0.5495], ["N", 0.0018, 0.8367, 0.5449], ["N", 0.005, 0.3395, 0.5458], ["Ga", 0.1661, 0.6662, 0.5076], ["Ga", 0.3337, 0.9994, 0.5072], ["Ga", 0.1679, 0.166, 0.5067], ["Ga", 0.3344, 0.5006, 0.506], ["Ga", 0.5007, 0.8336, 0.5077], ["Ga", 0.5003, 0.3334, 0.5066], ["Ga", 0.6668, 0.6679, 0.508], ["Ga", 0.8328, 0.9998, 0.5066], ["Ga", 0.6672, 0.1669, 0.5073], ["Ga", 0.8341, 0.5005, 0.5082], ["Ga", 0.0001, 0.8336, 0.5067], ["Ga", 0.0005, 0.3346, 0.5069], ["N", 0.0, 0.5, 0.4945], ["N", 0.1667, 0.8333, 0.4945], ["N", 0.0, 0.0, 0.4945], ["N", 0.1667, 0.3333, 0.4945], ["N", 0.3333, 0.6667, 0.4945], ["N", 0.3333, 0.1667, 0.4945], ["N", 0.5, 0.5, 0.4945], ["N", 0.6667, 0.8333, 0.4945], ["N", 0.5, 0.0, 0.4945], ["N", 0.6667, 0.3333, 0.4945], ["N", 0.8333, 0.6667, 0.4945], ["N", 0.8333, 0.1667, 0.4945], ["Ga", 0.0, 0.5, 0.4555], ["Ga", 0.1667, 0.8333, 0.4555], ["Ga", 0.0, 0.0, 0.4555], ["Ga", 0.1667, 0.3333, 0.4555], ["Ga", 0.3333, 0.6667, 0.4555], ["Ga", 0.3333, 0.1667, 0.4555], ["Ga", 0.5, 0.5, 0.4555], ["Ga", 0.6667, 0.8333, 0.4555], ["Ga", 0.5, 0.0, 0.4555], ["Ga", 0.6667, 0.3333, 0.4555], ["Ga", 0.8333, 0.6667, 0.4555], ["Ga", 0.8333, 0.1667, 0.4555], ["N", 0.1667, 0.6667, 0.4428], ["N", 0.3333, 1.0, 0.4428], ["N", 0.1667, 0.1667, 0.4428], ["N", 0.3333, 0.5, 0.4428], ["N", 0.5, 0.8333, 0.4428], ["N", 0.5, 0.3333, 0.4428], ["N", 0.6667, 0.6667, 0.4428], ["N", 0.8333, 1.0, 0.4428], ["N", 0.6667, 0.1667, 0.4428], ["N", 0.8333, 0.5, 0.4428], ["N", 0.0, 0.8333, 0.4428], ["N", 1.0, 0.3333, 0.4428], ["Ga", 0.1667, 0.6667, 0.4038], ["Ga", 0.3333, 1.0, 0.4038], ["Ga", 0.1667, 0.1667, 0.4038], ["Ga", 0.3333, 0.5, 0.4038], ["Ga", 0.5, 0.8333, 0.4038], ["Ga", 0.5, 0.3333, 0.4038], ["Ga", 0.6667, 0.6667, 0.4038], ["Ga", 0.8333, 1.0, 0.4038], ["Ga", 0.6667, 0.1667, 0.4038], ["Ga", 0.8333, 0.5, 0.4038], ["Ga", 0.0, 0.8333, 0.4038], ["Ga", 1.0, 0.3333, 0.4038], ["N", 0.0, 0.5, 0.391], ["N", 0.1667, 0.8333, 0.391], ["N", 0.0, 0.0, 0.391], ["N", 0.1667, 0.3333, 0.391], ["N", 0.3333, 0.6667, 0.391], ["N", 0.3333, 0.1667, 0.391], ["N", 0.5, 0.5, 0.391], ["N", 0.6667, 0.8333, 0.391], ["N", 0.5, 0.0, 0.391], ["N", 0.6667, 0.3333, 0.391], ["N", 0.8333, 0.6667, 0.391], ["N", 0.8333, 0.1667, 0.391], ["Ga", 0.0, 0.5, 0.352], ["Ga", 0.1667, 0.8333, 0.352], ["Ga", 0.0, 0.0, 0.352], ["Ga", 0.1667, 0.3333, 0.352], ["Ga", 0.3333, 0.6667, 0.352], ["Ga", 0.3333, 0.1667, 0.352], ["Ga", 0.5, 0.5, 0.352], ["Ga", 0.6667, 0.8333, 0.352], ["Ga", 0.5, 0.0, 0.352], ["Ga", 0.6667, 0.3333, 0.352], ["Ga", 0.8333, 0.6667, 0.352], ["Ga", 0.8333, 0.1667, 0.352], ["N", 0.1667, 0.6667, 0.3393], ["N", 0.3333, 1.0, 0.3393], ["N", 0.1667, 0.1667, 0.3393], ["N", 0.3333, 0.5, 0.3393], ["N", 0.5, 0.8333, 0.3393], ["N", 0.5, 0.3333, 0.3393], ["N", 0.6667, 0.6667, 0.3393], ["N", 0.8333, 1.0, 0.3393], ["N", 0.6667, 0.1667, 0.3393], ["N", 0.8333, 0.5, 0.3393], ["N", 0.0, 0.8333, 0.3393], ["N", 1.0, 0.3333, 0.3393], ["H", 0.3333, 1.0, 0.3189], ["H", 0.1667, 0.1667, 0.3189], ["H", 0.3333, 0.5, 0.3189], ["H", 0.5, 0.8333, 0.3189], ["H", 0.6667, 0.6667, 0.3189], ["H", 0.6667, 0.1667, 0.3189], ["H", 0.8333, 0.5, 0.3189], ["H", 0.0, 0.8333, 0.3189], ["H", 1.0, 0.3333, 0.3189], ["Ga", 0.9933, 0.4905, 0.9988], ["Ga", 0.1682, 0.8384, 0.9984], ["Ga", 0.9973, 0.9985, 0.0012], ["Ga", 0.1706, 0.3334, 0.0013], ["Ga", 0.3272, 0.6699, 0.9996], ["Ga", 0.3288, 0.1634, 0.0045], ["Ga", 0.4993, 0.4992, 0.0018], ["Ga", 0.668, 0.8371, 0.0005], ["Ga", 0.4958, 0.0061, 0.998], ["Ga", 0.6635, 0.3299, 0.0068], ["Ga", 0.8408, 0.6637, 0.9971], ["Ga", 0.8381, 0.1643, 0.9998], ["N", 0.1563, 0.6634, 0.0117], ["N", 0.3327, 0.9981, 0.0145], ["N", 0.1614, 0.1648, 0.0146], ["N", 0.3345, 0.5063, 0.0129], ["N", 0.4977, 0.8374, 0.0109], ["N", 0.4993, 0.332, 0.0151], ["N", 0.6719, 0.6673, 0.0104], ["N", 0.8323, 0.0001, 0.0144], ["N", 0.6692, 0.1642, 0.0117], ["N", 0.8316, 0.4954, 0.0133], ["N", 0.0004, 0.8325, 0.012], ["N", 0.0023, 0.3323, 0.0124], ["Ga", 0.1649, 0.6666, 0.0511], ["Ga", 0.333, 0.9985, 0.0525], ["Ga", 0.1649, 0.1661, 0.0528], ["Ga", 0.3331, 0.5014, 0.0519], ["Ga", 0.4994, 0.834, 0.051], ["Ga", 0.4992, 0.3333, 0.0536], ["Ga", 0.6687, 0.6675, 0.051], ["Ga", 0.8337, 0.0003, 0.0524], ["Ga", 0.6668, 0.1641, 0.052], ["Ga", 0.8351, 0.5015, 0.0524], ["Ga", 0.0008, 0.8333, 0.0512], ["Ga", 0.0004, 0.3335, 0.0517], ["N", 0.0, 0.5, 0.0645], ["N", 0.1667, 0.8333, 0.0645], ["N", 0.0, 0.0, 0.0645], ["N", 0.1667, 0.3333, 0.0645], ["N", 0.3333, 0.6667, 0.0645], ["N", 0.3333, 0.1667, 0.0645], ["N", 0.5, 0.5, 0.0645], ["N", 0.6667, 0.8333, 0.0645], ["N", 0.5, 0.0, 0.0645], ["N", 0.6667, 0.3333, 0.0645], ["N", 0.8333, 0.6667, 0.0645], ["N", 0.8333, 0.1667, 0.0645], ["Ga", 0.0, 0.5, 0.1035], ["Ga", 0.1667, 0.8333, 0.1035], ["Ga", 0.0, 0.0, 0.1035], ["Ga", 0.1667, 0.3333, 0.1035], ["Ga", 0.3333, 0.6667, 0.1035], ["Ga", 0.3333, 0.1667, 0.1035], ["Ga", 0.5, 0.5, 0.1035], ["Ga", 0.6667, 0.8333, 0.1035], ["Ga", 0.5, 0.0, 0.1035], ["Ga", 0.6667, 0.3333, 0.1035], ["Ga", 0.8333, 0.6667, 0.1035], ["Ga", 0.8333, 0.1667, 0.1035], ["N", 0.1667, 0.6667, 0.1162], ["N", 0.3333, 1.0, 0.1162], ["N", 0.1667, 0.1667, 0.1162], ["N", 0.3333, 0.5, 0.1162], ["N", 0.5, 0.8333, 0.1162], ["N", 0.5, 0.3333, 0.1162], ["N", 0.6667, 0.6667, 0.1162], ["N", 0.8333, 1.0, 0.1162], ["N", 0.6667, 0.1667, 0.1162], ["N", 0.8333, 0.5, 0.1162], ["N", 0.0, 0.8333, 0.1162], ["N", 1.0, 0.3333, 0.1162], ["Ga", 0.1667, 0.6667, 0.1552], ["Ga", 0.3333, 1.0, 0.1552], ["Ga", 0.1667, 0.1667, 0.1552], ["Ga", 0.3333, 0.5, 0.1552], ["Ga", 0.5, 0.8333, 0.1552], ["Ga", 0.5, 0.3333, 0.1552], ["Ga", 0.6667, 0.6667, 0.1552], ["Ga", 0.8333, 1.0, 0.1552], ["Ga", 0.6667, 0.1667, 0.1552], ["Ga", 0.8333, 0.5, 0.1552], ["Ga", 0.0, 0.8333, 0.1552], ["Ga", 1.0, 0.3333, 0.1552], ["N", 0.0, 0.5, 0.168], ["N", 0.1667, 0.8333, 0.168], ["N", 0.0, 0.0, 0.168], ["N", 0.1667, 0.3333, 0.168], ["N", 0.3333, 0.6667, 0.168], ["N", 0.3333, 0.1667, 0.168], ["N", 0.5, 0.5, 0.168], ["N", 0.6667, 0.8333, 0.168], ["N", 0.5, 0.0, 0.168], ["N", 0.6667, 0.3333, 0.168], ["N", 0.8333, 0.6667, 0.168], ["N", 0.8333, 0.1667, 0.168], ["Ga", 0.0, 0.5, 0.207], ["Ga", 0.1667, 0.8333, 0.207], ["Ga", 0.0, 0.0, 0.207], ["Ga", 0.1667, 0.3333, 0.207], ["Ga", 0.3333, 0.6667, 0.207], ["Ga", 0.3333, 0.1667, 0.207], ["Ga", 0.5, 0.5, 0.207], ["Ga", 0.6667, 0.8333, 0.207], ["Ga", 0.5, 0.0, 0.207], ["Ga", 0.6667, 0.3333, 0.207], ["Ga", 0.8333, 0.6667, 0.207], ["Ga", 0.8333, 0.1667, 0.207], ["N", 0.1667, 0.6667, 0.2197], ["N", 0.3333, 1.0, 0.2197], ["N", 0.1667, 0.1667, 0.2197], ["N", 0.3333, 0.5, 0.2197], ["N", 0.5, 0.8333, 0.2197], ["N", 0.5, 0.3333, 0.2197], ["N", 0.6667, 0.6667, 0.2197], ["N", 0.8333, 1.0, 0.2197], ["N", 0.6667, 0.1667, 0.2197], ["N", 0.8333, 0.5, 0.2197], ["N", 0.0, 0.8333, 0.2197], ["N", 1.0, 0.3333, 0.2197], ["H", 0.3333, 1.0, 0.24], ["H", 0.1667, 0.1667, 0.24], ["H", 0.3333, 0.5, 0.24], ["H", 0.5, 0.8333, 0.24], ["H", 0.6667, 0.6667, 0.24], ["H", 0.6667, 0.1667, 0.24], ["H", 0.8333, 0.5, 0.24], ["H", 0.0, 0.8333, 0.24], ["H", 1.0, 0.3333, 0.24], ["P", 0.9047, 0.6918, 0.8859], ["N", 0.9454, 0.8235, 0.9035], ["O", 0.9553, 0.975, 0.9649], ["O", 0.5872, 0.4575, 0.6506], ["O", 0.1666, 0.5298, 0.7356], ["P", 0.246, 0.3804, 0.6473], ["O", 0.4479, 0.5869, 0.8032], ["N", 0.0135, 0.5922, 0.7659], ["Be", 0.7072, 0.9244, 0.7093], ["O", 0.1943, 0.337, 0.8744], ["Be", 0.1026, 0.6099, 0.8714], ["O", 0.4336, 0.7068, 0.8439], ["P", 0.3953, 0.6675, 0.8724], ["O", 0.7537, 0.2724, 0.8824], ["O", 0.4762, 0.0052, 0.6806], ["O", 0.0331, 0.7164, 0.8656], ["O", 0.6917, 0.7802, 0.8309], ["N", 0.3349, 0.0768, 0.9203], ["O", 0.7558, 0.07, 0.7219], ["N", 0.9019, 0.6394, 0.9636], ["P", 0.9971, 0.7802, 0.6118], ["P", 0.3346, 0.3157, 0.9556], ["Be", 0.6616, 0.5423, 0.7817], ["P", 0.3436, 0.0515, 0.9513], ["O", 0.9511, 0.8612, 0.8351], ["O", 0.1007, 0.3428, 0.6375], ["O", 0.2937, 0.6057, 0.593], ["N", 0.8233, 0.9691, 0.9209], ["O", 0.2624, 0.3638, 0.6763], ["O", 0.6309, 0.6049, 0.757], ["O", 0.2078, 0.3281, 0.9651], ["N", 0.8717, 0.1544, 0.9617], ["N", 0.5256, 0.0295, 0.5985], ["N", 0.0143, 0.8682, 0.6367], ["N", 0.5034, 0.1753, 0.6389], ["P", 0.8626, 0.2067, 0.7092], ["N", 0.1069, 0.6591, 0.9295], ["O", 0.2906, 0.6813, 0.964], ["P", 0.9116, 0.2835, 0.9415], ["O", 0.4703, 0.4407, 0.9671], ["P", 0.4102, 0.0727, 0.6666], ["O", 0.6588, 0.7893, 0.7246], ["N", 0.4538, 0.796, 0.6249], ["N", 0.3953, 0.2758, 0.8781], ["O", 0.9869, 0.4581, 0.8692], ["O", 0.9021, 0.1835, 0.594], ["Be", 0.0559, 0.3221, 0.607], ["O", 0.7675, 0.4445, 0.848], ["N", 0.8154, 0.8608, 0.7662], ["O", 0.3754, 0.9309, 0.8743], ["O", 0.489, 0.08, 0.9638], ["P", 0.8124, 0.814, 0.8488], ["O", 0.4989, 0.7981, 0.8898], ["O", 0.7481, 0.9347, 0.6796], ["N", 0.053, 0.6633, 0.7135], ["O", 0.4678, 0.4625, 0.5923], ["O", 0.8189, 0.6148, 0.7901], ["P", 0.3468, 0.382, 0.8693], ["O", 0.9589, 0.6249, 0.6204], ["O", 0.7799, 0.2569, 0.6301], ["O", 0.8273, 0.922, 0.871], ["N", 0.9504, 0.4265, 0.9587], ["P", 0.5778, 0.9361, 0.6157], ["O", 0.3094, 0.3106, 0.6313], ["N", 0.233, 0.8872, 0.9616], ["O", 0.4045, 0.4257, 0.8405], ["O", 0.131, 0.8332, 0.5948], ["O", 0.7588, 0.2516, 0.9311], ["P", 0.411, 0.4353, 0.8078], ["P", 0.8368, 0.9902, 0.9516], ["Be", 0.0228, 0.7692, 0.836], ["O", 0.0522, 0.7126, 0.8111], ["Be", 0.3279, 0.3623, 0.6026], ["N", 0.3769, 0.849, 0.9252], ["N", 0.3128, 0.1645, 0.9673], ["O", 0.0085, 0.1977, 0.7117], ["P", 0.969, 0.5774, 0.9459], ["P", 0.3942, 0.2303, 0.9081], ["N", 0.426, 0.2188, 0.6791], ["P", 0.3256, 0.652, 0.6218], ["P", 0.6593, 0.2091, 0.9067], ["N", 0.9618, 0.4681, 0.6563], ["O", 0.3422, 0.5487, 0.6404], ["O", 0.0384, 0.8402, 0.7718], ["O", 0.003, 0.2934, 0.9182], ["O", 0.9693, 0.0023, 0.5931], ["O", 0.3717, 0.1431, 0.5942], ["O", 0.631, 0.3012, 0.5953], ["O", 0.1874, 0.648, 0.6331], ["P", 0.2097, 0.202, 0.7787], ["P", 0.026, 0.5371, 0.6289], ["O", 0.5898, 0.05, 0.9044], ["O", 0.5388, 0.4274, 0.7991], ["P", 0.1102, 0.1708, 0.7283], ["Be", 0.0848, 0.2462, 0.8965], ["P", 0.8677, 0.0375, 0.6068], ["O", 0.1436, 0.255, 0.7548], ["N", 0.8348, 0.1958, 0.6757], ["P", 0.1032, 0.9455, 0.6619], ["O", 0.6943, 0.8898, 0.965], ["Be", 0.5319, 0.6993, 0.8237], ["P", 0.5096, 0.1665, 0.6068], ["O", 0.8647, 0.7359, 0.595], ["O", 0.6437, 0.0067, 0.6431], ["P", 0.9701, 0.7428, 0.7092], ["N", 0.2594, 0.3193, 0.8001], ["O", 0.2572, 0.9598, 0.6575], ["N", 0.8917, 0.0523, 0.6375], ["N", 0.352, 0.3253, 0.9247], ["P", 0.5576, 0.3202, 0.6593], ["O", 0.5715, 0.278, 0.9117], ["O", 0.8843, 0.3399, 0.7195], ["O", 0.0353, 0.0118, 0.7381], ["N", 0.847, 0.5385, 0.8978], ["O", 0.2472, 0.6311, 0.8781], ["P", 0.9755, 0.9394, 0.7669], ["P", 0.9736, 0.6798, 0.7844], ["N", 0.7007, 0.9252, 0.598], ["P", 0.4386, 0.905, 0.8975], ["O", 0.2949, 0.1453, 0.7686], ["P", 0.071, 0.5835, 0.738], ["P", 0.8215, 0.3202, 0.6567], ["O", 0.0518, 0.0645, 0.7871], ["P", 0.917, 0.9505, 0.8994], ["O", 0.1404, 0.0943, 0.6671], ["N", 0.0278, 0.8553, 0.6878], ["O", 0.179, 0.3243, 0.5913], ["O", 0.7828, 0.6801, 0.8654], ["P", 0.7351, 0.7409, 0.7431], ["P", 0.8388, 0.4363, 0.8718], ["Be", 0.2724, 0.2251, 0.6829], ["O", 0.0485, 0.0918, 0.8946], ["O", 0.7004, 0.3315, 0.6721], ["O", 0.237, 0.1996, 0.7138], ["O", 0.4236, 0.5455, 0.8818], ["N", 0.8453, 0.7103, 0.7272], ["P", 0.7853, 0.0456, 0.6586], ["O", 0.0165, 0.4563, 0.6018], ["P", 0.2519, 0.7661, 0.9441]]}, "structure_after_r2scan": {"lattice_angstrom": [[9.567, 5.524, 0.0], [-9.567, 5.524, 0.0], [0.0, 0.0, 50.193]], "sites_fractional": [["Ga", 0.0008, 0.4968, 0.5621], ["Ga", 0.1612, 0.8321, 0.5585], ["Ga", 0.9971, 0.0006, 0.557], ["Ga", 0.1706, 0.3338, 0.5562], ["Ga", 0.3281, 0.6587, 0.5579], ["Ga", 0.3374, 0.1651, 0.5584], ["Ga", 0.4954, 0.4955, 0.5587], ["Ga", 0.6675, 0.8396, 0.561], ["Ga", 0.4988, 0.9974, 0.5599], ["Ga", 0.66, 0.3291, 0.5599], ["Ga", 0.8332, 0.6717, 0.5597], ["Ga", 0.8373, 0.1681, 0.5579], ["N", 0.1613, 0.6634, 0.5472], ["N", 0.332, 0.9938, 0.5461], ["N", 0.169, 0.1626, 0.5457], ["N", 0.3332, 0.5005, 0.5438], ["N", 0.4964, 0.8296, 0.5476], ["N", 0.5006, 0.3302, 0.5447], ["N", 0.6653, 0.6699, 0.5479], ["N", 0.8305, 0.0003, 0.5447], ["N", 0.6678, 0.1652, 0.5468], ["N", 0.8329, 0.4991, 0.5496], ["N", 0.9982, 0.8346, 0.5451], ["N", 0.0006, 0.3366, 0.5461], ["Ga", 0.1654, 0.6656, 0.5078], ["Ga", 0.3332, 0.9991, 0.5074], ["Ga", 0.1676, 0.1658, 0.507], ["Ga", 0.334, 0.5003, 0.5063], ["Ga", 0.4999, 0.833, 0.508], ["Ga", 0.5001, 0.333, 0.5069], ["Ga", 0.6664, 0.6676, 0.5083], ["Ga", 0.8324, 0.9997, 0.5068], ["Ga", 0.6667, 0.1666, 0.5078], ["Ga", 0.8335, 0.4997, 0.5086], ["Ga", 0.9999, 0.8336, 0.5069], ["Ga", 0.9999, 0.3345, 0.5073], ["N", 0.0, 0.5, 0.4945], ["N", 0.1667, 0.8333, 0.4945], ["N", 0.0, 0.0, 0.4945], ["N", 0.1667, 0.3333, 0.4945], ["N", 0.3333, 0.6667, 0.4945], ["N", 0.3333, 0.1667, 0.4945], ["N", 0.5, 0.5, 0.4945], ["N", 0.6667, 0.8333, 0.4945], ["N", 0.5, 0.0, 0.4945], ["N", 0.6667, 0.3333, 0.4945], ["N", 0.8333, 0.6667, 0.4945], ["N", 0.8333, 0.1667, 0.4945], ["Ga", 0.0, 0.5, 0.4555], ["Ga", 0.1667, 0.8333, 0.4555], ["Ga", 0.0, 0.0, 0.4555], ["Ga", 0.1667, 0.3333, 0.4555], ["Ga", 0.3333, 0.6667, 0.4555], ["Ga", 0.3333, 0.1667, 0.4555], ["Ga", 0.5, 0.5, 0.4555], ["Ga", 0.6667, 0.8333, 0.4555], ["Ga", 0.5, 0.0, 0.4555], ["Ga", 0.6667, 0.3333, 0.4555], ["Ga", 0.8333, 0.6667, 0.4555], ["Ga", 0.8333, 0.1667, 0.4555], ["N", 0.1667, 0.6667, 0.4428], ["N", 0.3333, 1.0, 0.4428], ["N", 0.1667, 0.1667, 0.4428], ["N", 0.3333, 0.5, 0.4428], ["N", 0.5, 0.8333, 0.4428], ["N", 0.5, 0.3333, 0.4428], ["N", 0.6667, 0.6667, 0.4428], ["N", 0.8333, 1.0, 0.4428], ["N", 0.6667, 0.1667, 0.4428], ["N", 0.8333, 0.5, 0.4428], ["N", 0.0, 0.8333, 0.4428], ["N", 1.0, 0.3333, 0.4428], ["Ga", 0.1667, 0.6667, 0.4038], ["Ga", 0.3333, 1.0, 0.4038], ["Ga", 0.1667, 0.1667, 0.4038], ["Ga", 0.3333, 0.5, 0.4038], ["Ga", 0.5, 0.8333, 0.4038], ["Ga", 0.5, 0.3333, 0.4038], ["Ga", 0.6667, 0.6667, 0.4038], ["Ga", 0.8333, 1.0, 0.4038], ["Ga", 0.6667, 0.1667, 0.4038], ["Ga", 0.8333, 0.5, 0.4038], ["Ga", 0.0, 0.8333, 0.4038], ["Ga", 1.0, 0.3333, 0.4038], ["N", 0.0, 0.5, 0.391], ["N", 0.1667, 0.8333, 0.391], ["N", 0.0, 0.0, 0.391], ["N", 0.1667, 0.3333, 0.391], ["N", 0.3333, 0.6667, 0.391], ["N", 0.3333, 0.1667, 0.391], ["N", 0.5, 0.5, 0.391], ["N", 0.6667, 0.8333, 0.391], ["N", 0.5, 0.0, 0.391], ["N", 0.6667, 0.3333, 0.391], ["N", 0.8333, 0.6667, 0.391], ["N", 0.8333, 0.1667, 0.391], ["Ga", 0.0, 0.5, 0.352], ["Ga", 0.1667, 0.8333, 0.352], ["Ga", 0.0, 0.0, 0.352], ["Ga", 0.1667, 0.3333, 0.352], ["Ga", 0.3333, 0.6667, 0.352], ["Ga", 0.3333, 0.1667, 0.352], ["Ga", 0.5, 0.5, 0.352], ["Ga", 0.6667, 0.8333, 0.352], ["Ga", 0.5, 0.0, 0.352], ["Ga", 0.6667, 0.3333, 0.352], ["Ga", 0.8333, 0.6667, 0.352], ["Ga", 0.8333, 0.1667, 0.352], ["N", 0.1667, 0.6667, 0.3393], ["N", 0.3333, 1.0, 0.3393], ["N", 0.1667, 0.1667, 0.3393], ["N", 0.3333, 0.5, 0.3393], ["N", 0.5, 0.8333, 0.3393], ["N", 0.5, 0.3333, 0.3393], ["N", 0.6667, 0.6667, 0.3393], ["N", 0.8333, 1.0, 0.3393], ["N", 0.6667, 0.1667, 0.3393], ["N", 0.8333, 0.5, 0.3393], ["N", 0.0, 0.8333, 0.3393], ["N", 1.0, 0.3333, 0.3393], ["H", 0.3333, 1.0, 0.3189], ["H", 0.1667, 0.1667, 0.3189], ["H", 0.3333, 0.5, 0.3189], ["H", 0.5, 0.8333, 0.3189], ["H", 0.6667, 0.6667, 0.3189], ["H", 0.6667, 0.1667, 0.3189], ["H", 0.8333, 0.5, 0.3189], ["H", 0.0, 0.8333, 0.3189], ["H", 1.0, 0.3333, 0.3189], ["Ga", 0.991, 0.4973, 0.9945], ["Ga", 0.1678, 0.8374, 0.9975], ["Ga", 0.9964, 0.9997, 0.0011], ["Ga", 0.1693, 0.3353, 0.0004], ["Ga", 0.3243, 0.6692, 0.9991], ["Ga", 0.3276, 0.1634, 0.0041], ["Ga", 0.4995, 0.5001, 0.0011], ["Ga", 0.6677, 0.8394, 0.0006], ["Ga", 0.4966, 0.0075, 0.9981], ["Ga", 0.6631, 0.3321, 0.006], ["Ga", 0.8465, 0.6678, 0.9949], ["Ga", 0.8398, 0.1693, 0.0001], ["N", 0.1553, 0.6644, 0.0113], ["N", 0.3321, 0.9987, 0.0143], ["N", 0.1607, 0.1668, 0.0143], ["N", 0.3349, 0.5074, 0.0124], ["N", 0.4956, 0.8368, 0.0108], ["N", 0.4981, 0.3326, 0.0149], ["N", 0.6731, 0.6693, 0.0095], ["N", 0.8327, 0.003, 0.0147], ["N", 0.6692, 0.1664, 0.0119], ["N", 0.8311, 0.4976, 0.0123], ["N", 0.0018, 0.8348, 0.0117], ["N", 0.004, 0.341, 0.0114], ["Ga", 0.164, 0.6662, 0.0504], ["Ga", 0.3326, 0.9982, 0.0522], ["Ga", 0.1645, 0.1664, 0.0525], ["Ga", 0.3331, 0.5015, 0.0515], ["Ga", 0.4986, 0.8337, 0.0508], ["Ga", 0.4992, 0.3333, 0.0533], ["Ga", 0.6696, 0.6676, 0.0504], ["Ga", 0.8339, 0.0007, 0.0525], ["Ga", 0.6668, 0.1646, 0.0519], ["Ga", 0.8357, 0.5018, 0.0515], ["Ga", 0.001, 0.8334, 0.0508], ["Ga", 0.0011, 0.3358, 0.0509], ["N", 0.0, 0.5, 0.0645], ["N", 0.1667, 0.8333, 0.0645], ["N", 0.0, 0.0, 0.0645], ["N", 0.1667, 0.3333, 0.0645], ["N", 0.3333, 0.6667, 0.0645], ["N", 0.3333, 0.1667, 0.0645], ["N", 0.5, 0.5, 0.0645], ["N", 0.6667, 0.8333, 0.0645], ["N", 0.5, 0.0, 0.0645], ["N", 0.6667, 0.3333, 0.0645], ["N", 0.8333, 0.6667, 0.0645], ["N", 0.8333, 0.1667, 0.0645], ["Ga", 0.0, 0.5, 0.1035], ["Ga", 0.1667, 0.8333, 0.1035], ["Ga", 0.0, 0.0, 0.1035], ["Ga", 0.1667, 0.3333, 0.1035], ["Ga", 0.3333, 0.6667, 0.1035], ["Ga", 0.3333, 0.1667, 0.1035], ["Ga", 0.5, 0.5, 0.1035], ["Ga", 0.6667, 0.8333, 0.1035], ["Ga", 0.5, 0.0, 0.1035], ["Ga", 0.6667, 0.3333, 0.1035], ["Ga", 0.8333, 0.6667, 0.1035], ["Ga", 0.8333, 0.1667, 0.1035], ["N", 0.1667, 0.6667, 0.1162], ["N", 0.3333, 1.0, 0.1162], ["N", 0.1667, 0.1667, 0.1162], ["N", 0.3333, 0.5, 0.1162], ["N", 0.5, 0.8333, 0.1162], ["N", 0.5, 0.3333, 0.1162], ["N", 0.6667, 0.6667, 0.1162], ["N", 0.8333, 1.0, 0.1162], ["N", 0.6667, 0.1667, 0.1162], ["N", 0.8333, 0.5, 0.1162], ["N", 0.0, 0.8333, 0.1162], ["N", 1.0, 0.3333, 0.1162], ["Ga", 0.1667, 0.6667, 0.1552], ["Ga", 0.3333, 1.0, 0.1552], ["Ga", 0.1667, 0.1667, 0.1552], ["Ga", 0.3333, 0.5, 0.1552], ["Ga", 0.5, 0.8333, 0.1552], ["Ga", 0.5, 0.3333, 0.1552], ["Ga", 0.6667, 0.6667, 0.1552], ["Ga", 0.8333, 1.0, 0.1552], ["Ga", 0.6667, 0.1667, 0.1552], ["Ga", 0.8333, 0.5, 0.1552], ["Ga", 0.0, 0.8333, 0.1552], ["Ga", 1.0, 0.3333, 0.1552], ["N", 0.0, 0.5, 0.168], ["N", 0.1667, 0.8333, 0.168], ["N", 0.0, 0.0, 0.168], ["N", 0.1667, 0.3333, 0.168], ["N", 0.3333, 0.6667, 0.168], ["N", 0.3333, 0.1667, 0.168], ["N", 0.5, 0.5, 0.168], ["N", 0.6667, 0.8333, 0.168], ["N", 0.5, 0.0, 0.168], ["N", 0.6667, 0.3333, 0.168], ["N", 0.8333, 0.6667, 0.168], ["N", 0.8333, 0.1667, 0.168], ["Ga", 0.0, 0.5, 0.207], ["Ga", 0.1667, 0.8333, 0.207], ["Ga", 0.0, 0.0, 0.207], ["Ga", 0.1667, 0.3333, 0.207], ["Ga", 0.3333, 0.6667, 0.207], ["Ga", 0.3333, 0.1667, 0.207], ["Ga", 0.5, 0.5, 0.207], ["Ga", 0.6667, 0.8333, 0.207], ["Ga", 0.5, 0.0, 0.207], ["Ga", 0.6667, 0.3333, 0.207], ["Ga", 0.8333, 0.6667, 0.207], ["Ga", 0.8333, 0.1667, 0.207], ["N", 0.1667, 0.6667, 0.2197], ["N", 0.3333, 1.0, 0.2197], ["N", 0.1667, 0.1667, 0.2197], ["N", 0.3333, 0.5, 0.2197], ["N", 0.5, 0.8333, 0.2197], ["N", 0.5, 0.3333, 0.2197], ["N", 0.6667, 0.6667, 0.2197], ["N", 0.8333, 1.0, 0.2197], ["N", 0.6667, 0.1667, 0.2197], ["N", 0.8333, 0.5, 0.2197], ["N", 0.0, 0.8333, 0.2197], ["N", 1.0, 0.3333, 0.2197], ["H", 0.3333, 1.0, 0.24], ["H", 0.1667, 0.1667, 0.24], ["H", 0.3333, 0.5, 0.24], ["H", 0.5, 0.8333, 0.24], ["H", 0.6667, 0.6667, 0.24], ["H", 0.6667, 0.1667, 0.24], ["H", 0.8333, 0.5, 0.24], ["H", 0.0, 0.8333, 0.24], ["H", 1.0, 0.3333, 0.24], ["P", 0.9026, 0.7086, 0.8921], ["N", 0.936, 0.8345, 0.9105], ["O", 0.9478, 0.972, 0.9651], ["O", 0.5701, 0.4406, 0.6506], ["O", 0.1562, 0.5257, 0.7373], ["P", 0.2316, 0.3637, 0.6475], ["O", 0.4412, 0.5764, 0.804], ["N", 0.0207, 0.6032, 0.7692], ["Be", 0.6874, 0.9052, 0.7096], ["O", 0.2021, 0.3357, 0.875], ["Be", 0.1275, 0.6141, 0.8924], ["O", 0.3899, 0.667, 0.8464], ["P", 0.3952, 0.6492, 0.8758], ["O", 0.7671, 0.2857, 0.8852], ["O", 0.4643, 0.9907, 0.6811], ["O", 0.0155, 0.7331, 0.8713], ["O", 0.6524, 0.7543, 0.8399], ["N", 0.3381, 0.0707, 0.9201], ["O", 0.7376, 0.0508, 0.722], ["N", 0.9255, 0.6477, 0.9634], ["P", 0.9906, 0.7689, 0.6124], ["P", 0.3338, 0.312, 0.9551], ["Be", 0.6532, 0.529, 0.7818], ["P", 0.3453, 0.0494, 0.9512], ["O", 0.9086, 0.8284, 0.8375], ["O", 0.0862, 0.3273, 0.638], ["O", 0.2791, 0.597, 0.5927], ["N", 0.8176, 0.9868, 0.922], ["O", 0.2511, 0.3512, 0.6765], ["O", 0.6206, 0.5904, 0.7575], ["O", 0.2093, 0.328, 0.9646], ["N", 0.8825, 0.1646, 0.963], ["N", 0.5118, 0.0178, 0.5986], ["N", 0.0156, 0.8726, 0.6347], ["N", 0.4883, 0.1611, 0.6394], ["P", 0.8438, 0.1889, 0.7098], ["N", 0.1156, 0.6673, 0.9251], ["O", 0.2735, 0.6662, 0.9634], ["P", 0.9106, 0.2824, 0.9406], ["O", 0.4703, 0.4361, 0.9667], ["P", 0.3961, 0.0579, 0.6678], ["O", 0.6441, 0.7736, 0.7254], ["N", 0.4416, 0.7819, 0.6244], ["N", 0.3966, 0.2633, 0.878], ["O", 0.0075, 0.4801, 0.8799], ["O", 0.8931, 0.1746, 0.5944], ["Be", 0.0433, 0.3111, 0.6078], ["O", 0.7967, 0.4795, 0.8565], ["N", 0.7962, 0.8486, 0.7678], ["O", 0.3452, 0.8878, 0.8765], ["O", 0.4903, 0.0823, 0.9641], ["P", 0.7838, 0.7946, 0.8545], ["O", 0.5106, 0.7959, 0.8882], ["O", 0.7259, 0.9152, 0.6795], ["N", 0.0586, 0.6763, 0.7168], ["O", 0.4546, 0.4471, 0.592], ["O", 0.8079, 0.6012, 0.7915], ["P", 0.3524, 0.3741, 0.8693], ["O", 0.9484, 0.6188, 0.6244], ["O", 0.7668, 0.2462, 0.6303], ["O", 0.8205, 0.921, 0.874], ["N", 0.9441, 0.4301, 0.9543], ["P", 0.5641, 0.924, 0.6158], ["O", 0.2927, 0.2927, 0.6312], ["N", 0.2377, 0.8833, 0.9609], ["O", 0.4043, 0.4134, 0.8405], ["O", 0.1198, 0.8057, 0.5945], ["O", 0.7462, 0.2168, 0.9314], ["P", 0.4019, 0.4235, 0.8075], ["P", 0.8349, 0.9991, 0.9527], ["Be", 0.9966, 0.7529, 0.8401], ["O", 0.0369, 0.7085, 0.8151], ["Be", 0.3154, 0.3524, 0.6031], ["N", 0.3965, 0.8477, 0.9268], ["N", 0.3091, 0.1598, 0.9669], ["O", 0.991, 0.1812, 0.7123], ["P", 0.9601, 0.5818, 0.9395], ["P", 0.3944, 0.2234, 0.9081], ["N", 0.4114, 0.2039, 0.6799], ["P", 0.3115, 0.6384, 0.6219], ["P", 0.6571, 0.2017, 0.9066], ["N", 0.9488, 0.4513, 0.6574], ["O", 0.3282, 0.5311, 0.6392], ["O", 0.0236, 0.8376, 0.7758], ["O", 0.0016, 0.2909, 0.9175], ["O", 0.9547, 0.9905, 0.5929], ["O", 0.3591, 0.132, 0.5942], ["O", 0.617, 0.2893, 0.5957], ["O", 0.1756, 0.634, 0.634], ["P", 0.1911, 0.1912, 0.7799], ["P", 0.0124, 0.5252, 0.6305], ["O", 0.582, 0.0492, 0.8977], ["O", 0.5257, 0.411, 0.7981], ["P", 0.0934, 0.158, 0.7295], ["Be", 0.0897, 0.2488, 0.8967], ["P", 0.8551, 0.0266, 0.6072], ["O", 0.1296, 0.2465, 0.7555], ["N", 0.8172, 0.1785, 0.6759], ["P", 0.0891, 0.9335, 0.6621], ["O", 0.6912, 0.9023, 0.9659], ["Be", 0.5016, 0.6773, 0.8269], ["P", 0.496, 0.1549, 0.6075], ["O", 0.8593, 0.7229, 0.595], ["O", 0.6293, 0.9963, 0.6429], ["P", 0.9628, 0.7404, 0.7107], ["N", 0.2467, 0.311, 0.801], ["O", 0.243, 0.9454, 0.6591], ["N", 0.874, 0.0364, 0.6378], ["N", 0.3496, 0.3176, 0.9242], ["P", 0.5431, 0.3055, 0.6603], ["O", 0.5739, 0.2743, 0.9127], ["O", 0.8638, 0.3214, 0.7196], ["O", 0.0173, 0.0004, 0.74], ["N", 0.8609, 0.5538, 0.9081], ["O", 0.261, 0.6079, 0.8898], ["P", 0.9564, 0.9307, 0.769], ["P", 0.965, 0.6776, 0.7877], ["N", 0.6885, 0.9177, 0.5975], ["P", 0.4391, 0.8903, 0.8971], ["O", 0.2718, 0.1289, 0.7701], ["P", 0.0758, 0.5956, 0.7411], ["P", 0.807, 0.305, 0.6573], ["O", 0.0302, 0.0599, 0.7886], ["P", 0.9112, 0.9596, 0.9019], ["O", 0.1256, 0.0809, 0.6684], ["N", 0.0022, 0.8298, 0.6855], ["O", 0.1684, 0.3191, 0.5916], ["O", 0.7626, 0.675, 0.8752], ["P", 0.7221, 0.7293, 0.7443], ["P", 0.8601, 0.4534, 0.8795], ["Be", 0.2571, 0.2104, 0.6843], ["O", 0.0464, 0.0934, 0.8955], ["O", 0.6866, 0.3181, 0.6725], ["O", 0.2192, 0.1837, 0.7149], ["O", 0.4411, 0.5366, 0.8824], ["N", 0.8396, 0.708, 0.7289], ["P", 0.7674, 0.0288, 0.6592], ["O", 0.003, 0.4498, 0.6026], ["P", 0.2587, 0.765, 0.9431]]}, "definitions": "The barrier for holes is the channel's valence edge less the insulator's, and that for electrons is the insulator's conduction edge less the channel's. By our own rule, the glass's valence edge passes over one filled level for every 20 anions, which in oxides usually puts it 0.2 to 0.7 eV under the highest, and with nitrogen can put it further. Its conduction edge passes over up to as many empty levels that are spread over fewer than ten atoms.", "run_times": ["r²SCAN and HSE06 on the channel's crystal (4 atoms): 11 s on 16 vCPUs (Intel Xeon).", "melt, quench and vibrations of the glass with PET-MAD, 6 runs (117 atoms): 3,061 to 3,992 s each on 4 vCPUs (AMD EPYC).", "r²SCAN relaxation of the glass in the DFT code, 6 runs (117 atoms): 404 to 1,073 s each on 16 vCPUs (Intel Xeon).", "levels of the glass in the DFT code, once with HSE06 and twice with dielectric-dependent PBE0, 6 runs (117 atoms): 162 to 527 s each on 16 vCPUs (AMD EPYC, Intel Xeon).", "melt and quench of the insulator on the channel with PET-MAD, 10 runs (307 atoms): 1,190 to 2,684 s each on 16 vCPUs (AMD EPYC, Intel Xeon).", "r²SCAN relaxation of the stack in the DFT code, 10 runs (397 atoms): 537 to 1,318 s each on 16 vCPUs (AMD EPYC, Intel Xeon)."]}